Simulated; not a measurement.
{"reaction": "[WCl₅(H₂O)] + e⁻ ⇌ [WCl₅(H₂O)]⁻", "what": "Reduction of W(V) with 5 × chloride, at a net charge of 0, to W(IV), with no proton", "ligand": {"name": "chloride", "as_a_neutral_molecule": "HCl", "SMILES_without_its_movable_protons,_and_with_its_donors_numbered": "[Cl-:1]"}, "about": "An equilibrium in water at 25 °C and infinite dilution, of the sort that decides what wet etches, cleans and polishes dissolve and keep in solution. A complex here has one central atom, and is given in its lowest form found, with whatever number of bound waters that has. Ions and ligands are crossed to fill series, so many of these species would really precipitate, polymerise or react further, or form too slowly to be seen, and none of that is considered.", "series": ["Reduction of M(V) with 5 × chloride, at a net charge of 0, to M(IV), with no proton", "Reduction of W(V) with 5 × L, at a net charge of 0, to W(IV), with no proton", "Reduction of W(V) with n × chloride, at a net charge of 0, to W(IV), with no proton", "Reduction of W(V) with 5 × chloride, at a net charge of q, to W(IV), with no proton"], "method": {"solvent": "There are two models of the water, both inside a continuum. The fuller one gives each solute 12 explicit outer waters, beyond any that are bound to its centre. The other has no outer waters. The continuum has no hydrogen bonds, and hydrates small or highly charged ions too weakly, so without outer waters a reaction that neutralises charge is often too favourable by many powers of ten.", "structures": "The learned potential OrbMol-v2, with a cheap continuum and corrections from DFT, searched the number of bound waters, the donors, the protons' places, the shape and the conformation. The lowest forms were then relaxed in B3LYP-D4 by PySCF, in C-PCM water with SMD's radii, with def2-SVP on H to F, def2-TZVP on heavier atoms (less the main groups' f functions), and diffuse functions on N, chalcogens and halogens. They were ranked by their free energy in ωB97M-V, the main method, less 8 kJ/mol for each bound water, which is our estimate of its gain from outer waters. The lowest was given outer waters, as were any close second and any likely form with one or two more bound waters, which may last only among outer ones. The lowest of those was then taken, by that method and the potential's vibrations, or by DFT's own where those were in doubt. It's used in every method. The model with no outer waters uses the form from which that cluster was begun, which needn't be its own lowest. Except under its clusters, a species is described below as it is with no outer waters.", "outer_waters": "The learned potential searched about 250 arrangements of the outer waters on that form, and B3LYP-D4 relaxed the whole of the likeliest cluster in which the solute keeps its protons and ligands. Its vibrations are from one-sided differences of DFT's forces, less the potential's estimate of their anharmonic error. A solute X has the chemical potential of X(H₂O)₁₂, less that of (H₂O)₁₂ at a twelfth of the liquid's concentration. One minimum so stands for the liquid's many arrangements. Bound waters may come off as it relaxes, which leaves more than 12 outer ones, and those further ones are subtracted at water's own chemical potential. The solute's conformation isn't searched again among the waters, so it may keep an inner hydrogen bond that they would really open. A free ligand, or an ion with only water's ligands, usually has the mean of two or three independent searches. Any CCSD(T) value with outer waters is ωB97M-V's, plus what CCSD(T) changes in the reaction without them, in which each proton is for this counted as H₃O⁺ less H₂O. There is none if a species has another form among the waters.", "free_energies": "All methods share the terms for nuclear motion: a rigid rotor with B3LYP-D4's unscaled harmonic vibrations, from differences of its forces, with Grimme's free-rotor entropy for modes under about 100 cm⁻¹. Small imaginary wavenumbers, which waters' nearly free turns often give, count as real. The terms include the spin's multiplicity and the symmetry number, which for a complex and its clusters is that of its donors on the nearest ideal polyhedron, halved if it's chiral and its ligand isn't. A linear complex has the whole molecule's, if that is larger. Other forms, conformers and orbital degeneracy aren't counted. Solutes are at 1 mol/L, and water is the pure liquid.", "stand_ins": "So it searched again, with a closed-shell element standing in for the centre, for the outer waters of [WCl₅(H₂O)], and for the forms and outer waters of [WCl₅(H₂O)]⁻. DFT relaxed both results with the real element, and the second was taken if it was clearly lower or a new form.", "energies": "Final energies are single points by PySCF, in the def2-TZVPD basis with density fitting, in SMD's continuum of water at 25 °C, with SMD18's radii for Br and I and at least 2 Å for each metal. Elements past Kr have def2's scalar-relativistic core potentials, and there is no other relativity, no spin–orbit coupling and no counterpoise correction. The second continuum is C-PCM, with 1.2 times the van der Waals radii (1.32 Å for H, and at least 2.4 Å for metals) and no surface tensions. The values in a vacuum are on the same structures. There most ions with two or more negative charges don't bind their last electrons, which only the basis holds in. Open shells are unrestricted. Several fillings of the centre's open shell were tried where its levels lie close.", "water": "With outer waters, a water molecule's chemical potential is the step from (H₂O)₁₂ to (H₂O)₁₃, by the means of about 16 searches of each. Without them, it's that of one molecule in the continuum, at 55.34 mol/L.", "protons": "With outer waters, the proton's chemical potential is calculated, as the step from (H₂O)₁₂ to H⁺(H₂O)₁₂. Without them it isn't calculated: its hydration free energy is −1112.5 kJ/mol, which Tissandier and colleagues derived from measurements (as given by Kelly, Cramer and Truhlar, J. Phys. Chem. B 111, 408).", "electrons": "The electron is at the standard hydrogen electrode, with H₂ gas at 1 bar calculated in the same method.", "properties": "Charges, spins and Wiberg's bond orders are of ωB97M-V's orbitals in SMD, in intrinsic atomic orbitals that are built on the free atoms' Hartree–Fock orbitals. The frontier levels are that calculation's too, where the lowest empty one is often a diffuse state, and the dipole is about the centre of mass.", "tests": "Of 464 species that were searched again with twice the starts, 13 came out over 14 kJ/mol lower with outer waters, which is 2.5 powers of ten in a constant, and 13 as much higher. The largest fall was 25 kJ/mol. Of 925 searches of outer waters on ions that had several, 1 ended over 25 kJ/mol above their middle one, or the lower of two. Such a stray is left out, but wouldn't be noticed in a complex with a ligand, which nearly always has only one. In 189 reactions with no outer waters, ωB97M-V/def2-QZVPPD was 2.9 kJ/mol from the main method on average (4.2% of their free energies' mean size). In 189 reactions with no outer waters, ωB97M-V by Psi4 was 0.9 kJ/mol from the main method on average (1.3% of their free energies' mean size).", "runs": "The runs below include those on rival forms, whose warnings needn't apply to the forms that are used."}, "no_value_with_outer_waters": "No cluster of [WCl₅(H₂O)] lasted in DFT: in 5 attempts, a hydroxide or hydronium ion split off.", "results": [{"model": "with no outer waters", "equation": "[WCl₅(H₂O)] + e⁻ ⇌ [WCl₅(H₂O)]⁻", "known_error": "Against 76 potentials that were measured, or follow from measured constants, ωB97M-V's values with no outer waters were 0.47 V off on average (83% of their mean size), with a mean error of +0.43. The other methods' average misses were: PBE0-D3(BJ) 0.36, r²SCAN-D4 0.27, LC-ωPBE-D3(BJ) 0.44, CCSD(T) 0.29 (on 12). Between like-charged cases that differ only in the ion or the ligand, the 104 changes were off by 29% of their measured mean size, and 99% of the 83 of 0.2 V or more had the right sign. Within one oxidation state, the 46 changes were off by 18% of their measured mean size, and 100% of the 35 of 0.2 V or more had the right sign. The check of ωB97M-V, whose marks were 0.3 V, 50% and 85%, was missed. For the 5 with this case's charges, the mean error was +0.32, with a standard deviation of 0.23. For the 6 with this ligand, the mean error was +0.51, with a standard deviation of 0.38. Too few have this ion to give an error for those.", "standard potential against the hydrogen electrode, in V": {"ωB97M-V": 1.18, "PBE0-D3(BJ)": 0.79, "r²SCAN-D4": 0.6, "LC-ωPBE-D3(BJ)": 1.12}, "agreement": "The 4 methods agree in sign, and span 0.58, or 49% of ωB97M-V's value. They share the structures and the model of the water, whose errors aren't in that spread.", "in_another_continuum": {"ωB97M-V in C-PCM": 1.35}}], "free_energy's_parts_kJ_per_mol, with H₂ as the reductant": {"ωB97M-V energy in a vacuum": 1183.1, "ωB97M-V SMD solvation": -166.8, "the protons' cited hydration": -1112.5, "B3LYP-D4 nuclear motion, with spin and symmetry": -17.8, "total with no outer waters": -114.0}, "species": [{"species": "[WCl₅(H₂O)]", "spin": "doublet", "spins_tried": ["doublet"], "ωB97M-V_⟨S²⟩": 0.755, "coordination_number": 6, "shape": "octahedral", "opposite_each_other": ["Cl and Cl", "Cl and Cl", "Cl and H₂O"], "bonds_to_the_centre": [{"donor": "Cl", "B3LYP-D4_lengths_Å": [2.302, 2.316, 2.316, 2.357, 2.357], "ωB97M-V_bond_orders": [0.96, 0.91, 0.91, 0.78, 0.78]}, {"donor": "H₂O", "B3LYP-D4_lengths_Å": [2.137], "ωB97M-V_bond_orders": [0.38]}], "ωB97M-V_charges_e": {"W": 1.41, "Cl, on average": -0.34, "H₂O": 0.26}, "ωB97M-V_spin_on_the_centre": 0.88, "most_positive_proton": {"on": "O", "ωB97M-V_charge_e": 0.463, "B3LYP-D4_bond_length_Å": 0.974}, "ωB97M-V_levels_eV": {"highest filled": -9.367, "lowest empty": -2.635}, "ωB97M-V_dipole_D": 8.25, "ωB97M-V_SMD_solvation_energy_kJ_per_mol": -62.8, "B3LYP-D4_zero_point_energy_kJ_per_mol": 80.3, "symmetry_number": 4, "searched": {"relaxations by the learned potential": 176, "constitutions ranked by DFT": 4, "forms that DFT began to relax": 6}, "B3LYP-D4_harmonic_wavenumbers_cm⁻¹": "87 94 108 127 145 151 154 173 184 207 243 295 313 332 337 361 414 665 1573 3690 3773", "B3LYP-D4_atoms_Å": "W 0.000 0.000 0.000; Cl 1.882 1.407 0.184; Cl -1.384 1.785 0.511; Cl -1.864 -1.443 0.045; Cl 1.406 -1.832 -0.171; Cl -0.151 0.312 -2.276; O 0.144 -0.286 2.113; H -0.377 -0.922 2.636; H 0.767 0.175 2.703"}, {"species": "[WCl₅(H₂O)]⁻", "spin": "triplet", "spins_tried": ["triplet", "singlet"], "ωB97M-V_⟨S²⟩": 2.011, "coordination_number": 6, "shape": "octahedral", "opposite_each_other": ["Cl and Cl", "Cl and Cl", "Cl and H₂O"], "bonds_to_the_centre": [{"donor": "Cl", "B3LYP-D4_lengths_Å": [2.391, 2.391, 2.394, 2.395, 2.401], "ωB97M-V_bond_orders": [0.71, 0.71, 0.7, 0.7, 0.7]}, {"donor": "H₂O", "B3LYP-D4_lengths_Å": [2.222], "ωB97M-V_bond_orders": [0.3]}], "ωB97M-V_charges_e": {"W": 1.28, "Cl, on average": -0.49, "H₂O": 0.19}, "ωB97M-V_spin_on_the_centre": 1.82, "most_positive_proton": {"on": "O", "ωB97M-V_charge_e": 0.442, "B3LYP-D4_bond_length_Å": 0.974}, "ωB97M-V_levels_eV": {"highest filled": -8.111, "lowest empty": -1.275}, "ωB97M-V_dipole_D": 9.17, "ωB97M-V_SMD_solvation_energy_kJ_per_mol": -229.6, "B3LYP-D4_zero_point_energy_kJ_per_mol": 80.5, "symmetry_number": 4, "searched": {"relaxations by the learned potential": 704, "constitutions ranked by DFT": 15, "forms that DFT began to relax": 21}, "B3LYP-D4_harmonic_wavenumbers_cm⁻¹": "89 90 98 133 135 147 160 164 170 178 268 285 286 294 322 359 495 690 1605 3709 3779", "B3LYP-D4_atoms_Å": "W 0.000 0.000 0.000; Cl -0.278 -2.346 0.371; Cl -1.588 0.449 1.735; Cl 0.446 2.345 -0.188; Cl -1.677 0.052 -1.718; Cl 1.757 -0.450 -1.558; O 1.563 -0.062 1.579; H 2.182 0.689 1.593; H 1.246 -0.159 2.495", "its_clusters_with_outer_waters": [{"hydrogen_bonds_given_to_the_outer_waters": 2, "hydrogen_bonds_taken_from_them": 5, "ωB97M-V_charge_on_them_e": 0.05, "B3LYP-D4_bonds_to_the_centre_Å": {"Cl": [2.369, 2.406, 2.411, 2.456, 2.46], "H₂O": [2.04]}, "ωB97M-V_chemical_potential_less_that_with_no_outer_waters_kJ_per_mol": -27.2}], "the_first_cluster's_B3LYP-D4_atoms_Å": "W 0.000 0.000 0.000; Cl 1.006 -1.916 1.053; Cl -1.957 -0.271 1.459; Cl -0.943 2.035 -0.885; Cl -1.039 -1.319 -1.671; Cl 1.997 0.275 -1.410; O 0.910 1.154 1.414; H 1.465 1.990 1.211; H 0.747 1.125 2.431; O 2.662 3.425 -1.634; H 1.998 3.952 -2.106; H 2.375 2.498 -1.757; O -1.743 4.513 6.232; H -1.533 4.088 5.366; H -2.050 3.786 6.793; O 0.563 1.218 3.928; H 0.116 0.402 4.252; H 1.455 1.281 4.367; O -2.623 1.054 5.712; H -2.259 1.858 5.308; H -2.097 0.328 5.317; O -0.209 4.571 1.446; H -0.508 4.211 2.318; H -0.650 4.002 0.793; O -1.034 -0.931 4.464; H -1.306 -1.048 3.533; H -0.763 -1.808 4.777; O 2.186 3.355 1.060; H 1.395 3.927 1.240; H 2.389 3.473 0.099; O 3.039 1.546 4.920; H 3.446 0.744 5.280; H 3.517 1.721 4.065; O 4.071 -0.294 1.062; H 3.588 -0.063 0.245; H 3.472 -0.918 1.504; O 4.197 2.077 2.526; H 3.531 2.634 2.069; H 4.180 1.229 2.024; O -1.122 3.400 3.786; H -1.917 3.063 3.305; H -0.517 2.625 3.872; O -3.260 2.541 2.285; H -2.896 1.716 1.906; H -3.336 3.144 1.529"}], "run_times": ["a search by a learned potential (OrbMol-v2, with a cheap continuum), with single points and forces by B3LYP-D4 in C-PCM water in PySCF, 3 runs (12 atoms): 129 to 192 s each on 8 vCPUs (AMD EPYC).", "relaxation of the likeliest forms by B3LYP-D4 in C-PCM water, in PySCF, 5 runs (9 to 12 atoms): 563 to 1,281 s each on 8 vCPUs (AMD EPYC, Intel Xeon).", "a search by a learned potential (OrbMol-v2, with a cheap continuum), with single points by B3LYP-D4 in C-PCM water in PySCF (3 atoms): 18 s on 8 vCPUs (AMD EPYC).", "relaxation of the likeliest forms by B3LYP-D4 in C-PCM water, in PySCF (3 atoms): 17 s on 4 vCPUs (AMD EPYC).", "vibrations by B3LYP-D4 in C-PCM water, in PySCF, 2 runs (2 to 3 atoms): 5 to 7 s each on 4 vCPUs (AMD EPYC).", "def2-TZVPD single points in PySCF, in four functionals in SMD water, and in ωB97M-V also in C-PCM and a vacuum, 9 runs (2 to 9 atoms): 5 to 671 s each on 4 vCPUs (AMD EPYC, Intel Xeon).", "vibrations by B3LYP-D4 in C-PCM water, in PySCF, 2 runs (9 atoms): 168 to 184 s each on 16 vCPUs (AMD EPYC).", "a search of outer waters by a learned potential (OrbMol-v2, with a cheap continuum), 2 runs (45 atoms): 744 to 879 s each on 32 vCPUs (AMD EPYC).", "relaxation with outer waters by B3LYP-D4 in C-PCM water, in PySCF, 4 runs (45 atoms): 3,038 to 8,544 s each on 16 vCPUs (AMD EPYC, Intel Xeon).", "a search of outer waters by a learned potential (OrbMol-v2, with a cheap continuum), with a closed-shell stand-in for the centre, 2 runs (45 atoms): 564 to 725 s each on 32 vCPUs (Intel Xeon).", "a search by a learned potential (OrbMol-v2, with a cheap continuum and a closed-shell stand-in for the centre), with single points and forces by B3LYP-D4 in C-PCM water in PySCF, 2 runs (9 atoms): 131 to 144 s each on 8 vCPUs (AMD EPYC).", "vibrations with outer waters by B3LYP-D4 in C-PCM water, in PySCF, 3 runs (45 atoms): 1,308 to 1,949 s each on 32 vCPUs (AMD EPYC, Intel Xeon).", "def2-TZVPD single points in PySCF, in three functionals in SMD water (45 atoms): 1,621 s on 16 vCPUs (Intel Xeon).", "relaxation by B3LYP-D4 in C-PCM water, in PySCF (2 atoms): 17 s on 4 vCPUs (AMD EPYC)."]}